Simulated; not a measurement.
{"formula": "RhSbBr6", "space_group": "C2", "property": "orbital make-up of the electronic states", "method": {"name": "r²SCAN+rVV10, with Löwdin's projections of the states", "program": "our DFT code", "known_error": "In our tests on 61 crystals, our DFT code and VASP agreed within 0.05 eV on a centre and 1 point on a share nine times in ten, but another choice of orbitals often changes a share by 10 to 60% of itself, and typically moves a centre by 0.1 eV, or by 0.3 for an early metal's d and 0.7 for a metal's p."}, "notes": ["Our DFT code projects the states on free atoms' orbitals, made orthogonal by Löwdin's method, and our own script averages over energy, so counts and shares are approximate.", "A shell's centre is the mean energy of the middle 80% of its filled states, over all its element's atoms, and its marks are the means around their 10% and 90% points. Its count includes its share of the bonds, so a formally empty shell has one too.", "Energies are from the valence-band top, and states are counted down to −12 eV, or −17 for Sb 5s, Sb 5p and Br 4p. A shell may have gaps between its marks, so its centre is a mean and needn't be a level. Weight in a distant band can pull a mark far out, and the centre too.", "The shares of the highest filled and the lowest empty state are means over any states that are degenerate with them. Those within 0.3 eV can differ, since a flatter band nearby can outweigh that state.", "The rest of the states lies in shells that aren't named, such as most elements' outer s, or in no orbital, as between the atoms. Most metals' empty p shells aren't projected on, so their neighbours' counts and shares take in part of that weight.", "These states are calculated without spin–orbit coupling, which would split Br 4p and Sb 5p."], "caution": "The crystal's structure or ground state is in some doubt; see the notes after the results.", "structure": {"cell": {"a": 6.695, "b": 11.628, "c": 6.531, "beta": 109.6}, "sites": [["Rh", "2a", 0, 0, 0], ["Sb", "2a", 0, 0.3328, 0], ["Br", "4c", 0.2252, 1.0026, 0.7632], ["Br", "4c", 0.2312, 0.1476, 0.248], ["Br", "4c", 0.2254, 0.8494, 0.2443]], "relaxed_in": "r²SCAN+rVV10", "starting_structure": "a calculated one from the Open Quantum Materials Database"}, "values": {"filled_shells": {"Rh 4d": {"electrons_per_atom": 7.8, "centre_eV": -2.64, "lower_mark_eV": -4.7, "upper_mark_eV": -0.8}, "Sb 5s": {"electrons_per_atom": 2.0, "centre_eV": -8.08, "lower_mark_eV": -11.6, "upper_mark_eV": -0.6}, "Sb 5p": {"electrons_per_atom": 2.1, "centre_eV": null, "lower_mark_eV": null, "upper_mark_eV": -2.4}, "Br 4p": {"electrons_per_atom": 5.2, "centre_eV": -2.9, "lower_mark_eV": -4.9, "upper_mark_eV": -1.1}}, "shares_within_0.3_eV_of_the_valence_band_top_percent": {"Br 4p": 63, "Rh 4d": 23, "Sb 5s": 13, "the rest": 1}, "shares_within_0.3_eV_of_the_conduction_band_bottom_percent": {"Rh 4d": 47, "Br 4p": 44, "Sb 5p": 4, "the rest": 5}, "shares_of_the_highest_filled_state_percent": {"Br 4p": 63, "Rh 4d": 22, "Sb 5s": 14}, "shares_of_the_lowest_empty_state_percent": {"Rh 4d": 50, "Br 4p": 41, "Sb 5p": 4, "the rest": 5}}, "ground_state": {"method": "r²SCAN+rVV10", "program": "our DFT code", "energy_above_hull_meV_per_atom": 39, "magnetic_order": "none"}, "notes_on_the_results": {"notes": ["Part of Sb 5p lies far down, among the s bands, which pull its lower mark down to −13.1 eV, and can pull its centre too, which comes out at −4.99 eV, so neither is given as a value.", "The remaining notes are on the crystal's structure and ground state.", "In our tests on compounds of Rh, Ir, Pd, Pt or Au with oxygen or a halogen, so narrow a gap in r²SCAN+rVV10 was typically 45 to 65% narrower than HSE06's, which may itself be too wide."]}, "run_times": {"this_property": ["Our DFT code, r²SCAN+rVV10 single point with density of states (8 atoms, 100 k-points, 900-point k-mesh for the density of states): 58 s on 16 vCPUs (Intel Xeon)."]}}